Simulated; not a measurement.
{"formula": "KCu7CdO2(SeO3)2Cl9", "space_group": "C2/m", "property": "magnetic ground state among collinear orders", "method": {"name": "r²SCAN", "program": "dft", "known_error": "On insulators without a U in our tests, it told rightly whether a magnet has a net moment or is an antiferromagnet in 124 of 135, missed measured ordered moments by 0.4 μB on average, and gave an order to 9 of 22 that really have none. Its competing phases and elements may have used any of our builds. Put on one zero, their energies agreed within 0.13 meV per atom in nine of ten, but about one magnetic run in fifty ended in another state."}, "notes": ["The moments are spins alone, and a site's is that within a sphere whose radius is about 0.4 of its atom's shortest bond.", "A label such as Cu1 counts that element's sites, in the structure's order.", "r²SCAN binds monovalent Cu in oxides too weakly against divalent Cu and the metal, by about 0.1 eV for each Cu atom in our test against measurement. So it makes Cu₂O unstable against CuO and Cu, though the real one is stable. r²SCAN binds monovalent Cu in halides too weakly against divalent Cu and the metal, by 0.3 to 0.5 eV for each Cu atom in our tests against measurement. So it makes the real CuCl, CuBr and CuI unstable, and halides with less Cu too stable."], "caution": "Some of these results are doubtful; see the notes after them.", "values": {"magnetic_order": "antiferromagnetic", "kind_of_order_is_decided_in_this_method": true, "net_moment_μB_per_formula_unit": 0.0, "site_moments_μB": {"Cu1": [0.61, -0.61], "Cu4": [0.62, -0.62], "Cu3": [0.61, -0.61], "Cu5": [0.63, -0.63], "Cu2": [0.62, -0.62], "O2": [0.18, -0.18], "Cl6": [0.06, -0.06], "Cl3": [0.07, -0.07], "Cl1": [0.03, -0.03], "Cl2": [0.07, -0.07]}, "list_of_orders": [{"order": "the ground state's order (spins opposed in half of the Cu–Cu pairs at 3.07 Å, 2/3 at 3.13 Å, all at 3.19 Å and all at 4.97 Å)", "energy_meV_per_magnetic_atom": -13.4}, {"order": "spins opposed in 1/3 of the Cu–Cu pairs at 3.07 Å, 2/3 at 3.13 Å, all at 3.19 Å and 2/3 at 4.97 Å", "energy_meV_per_magnetic_atom": -12.8}, {"order": "spins opposed in half of the Cu–Cu pairs at 3.07 Å, none at 3.13 Å, all at 3.19 Å and all at 4.97 Å", "energy_meV_per_magnetic_atom": -11.8}, {"order": "spins opposed in half of the Cu–Cu pairs at 3.07 Å, 2/3 at 3.13 Å, 2/3 at 3.19 Å and all at 4.97 Å", "energy_meV_per_magnetic_atom": -11.4}, {"order": "parallel spins", "energy_meV_per_magnetic_atom": 0}]}, "structure": {"cell": {"a": 15.255, "b": 8.769, "c": 15.563, "beta": 90.4}, "sites": [["K", "4i", 0.0014, 0, 0.25], ["Cu", "4i", 0.3333, 0, 0.7495], ["Cu", "4i", 0.4523, 0, 0.9088], ["Cu", "4i", 0.4527, 0, 0.5914], ["Cu", "8j", 0.2268, 0.3223, 0.0911], ["Cu", "8j", 0.2274, 0.3225, 0.4087], ["Cd", "2a", 0, 0, 0], ["Cd", "2c", 0, 0, 0.5], ["O", "4i", 0.3327, 0, 0.8729], ["O", "4i", 0.3342, 0, 0.6265], ["O", "4i", 0.4312, 0, 0.4524], ["O", "4i", 0.4317, 0, 0.0437], ["O", "8j", 0.2148, 0.3523, 0.9535], ["O", "8j", 0.2156, 0.3527, 0.544], ["Se", "4i", 0.3323, 0, 0.4014], ["Se", "4i", 0.3349, 0, 0.099], ["Cl", "4i", 0.1374, 0, 0.599], ["Cl", "4i", 0.1412, 0, 0.8981], ["Cl", "4i", 0.4922, 0, 0.7581], ["Cl", "8j", 0.0647, 0.2159, 0.3995], ["Cl", "8j", 0.0738, 0.2038, 0.0988], ["Cl", "8j", 0.2453, 0.2605, 0.2546]], "relaxed_in": "r²SCAN", "starting_structure": "a measured one from the Crystallography Open Database"}, "ground_state": {"method": "r²SCAN", "program": "dft", "energy_above_hull_meV_per_atom": 11}, "notes_on_the_results": {"notes": ["By their coarse meshes of k-points, the list's energies can be several meV off.", "The crystal's relaxation began in space group P6_3/mmc with 56 atoms in the primitive cell, and didn't keep that symmetry.", "Spins are parallel out to 3.05 Å, and opposed in all of the Cu1–Cu3 pairs at 3.07 Å and in all of the Cu1–Cu4 pairs at 3.08 Å. The pairs that Cl bridges at over 140° are Cu–Cl–Cu at 4.94 Å (152°), all opposed.", "This is the lowest state found from 47 collinear starts. The list's distances and energies, per Cu, are from rougher runs with fewer k-points, on the structure relaxed from parallel spins. With the two compared states relaxed and with the full k-points, this state lies 15.1 meV per Cu below parallel spins. The list leaves out further states, from −11.2 up.", "Without a U, the gap in r²SCAN of a compound with moments on an open d shell can be several times too narrow."]}}